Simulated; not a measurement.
{"formula": "Lu2Mo2C3", "space_group": "C2/m", "property": "Seebeck coefficient against doping and temperature", "of": {"carriers": "electrons"}, "method": {"name": "Boltzmann equation at a constant relaxation time, on HSE06's bands with spin–orbit coupling, as our own script fitted them to its levels and r²SCAN's", "program": "The DFT code and BoltzTraP2 26.3.1", "known_error": "In our tests on five undoped semimetals at 300 K, it had the wrong sign in two, and missed the measured coefficients by 8 to 79 μV/K, while it gave another, Fe₂VAl, a false gap of about 1 eV. In later tests with the DFT code on ScAs and WSi₂, whose bands overlap by over 1 eV, it had the right signs, and missed their small coefficients by up to 7 μV/K. Our only test on a doped crystal whose bands overlap by over 0.1 eV in r²SCAN was Cu₃SbSe₄, which is really a semiconductor, and there it missed measured coefficients by up to 370 μV/K."}, "notes": ["BoltzTraP2 interpolated the bands from 650 k-points that symmetry leaves distinct, and misses further points near the edges by about 12 meV.", "Each mass is that of one parabolic band with as many electrons and the same conductivity or Seebeck coefficient. Those are of the electrons alone, and count the undoped crystal's own among them.", "The values without an axis are for grains of all orientations side by side. In so low a symmetry the axes are the conductivity's principal ones, which are found anew at each doping and temperature.", "While one sign of carrier conducts, the coefficient depends on how the relaxation time changes with energy, and not on its length. The second set of values has scattering in proportion to the density of states, which in doped crystals missed measurements by more, nearly always falling short, and sometimes had the wrong sign. Among undoped semimetals it had the measured sign in CoSi, NbP, NbAs, TaAs and ScAs, but on r²SCAN's bands not in Fe₂VAl.", "Doping only moves the Fermi level in the static crystal's bands, which is crude at 10²¹ per cm³. Phonon drag and polarons are left out, and whether the crystal can be so doped or so heated isn't calculated."], "caution": "Some of these results are doubtful; see the notes after them.", "values": {"seebeck_coefficient_microvolt_per_K": null}, "structure": {"cell": {"a": 11.206, "b": 3.328, "c": 5.576, "beta": 109.27}, "sites": [["Lu", "4i", 0.3841, 0, 0.6822], ["Mo", "4i", 0.1476, 0, 0.8667], ["C", "2a", 0, 0, 0], ["C", "4i", 0.2697, 0, 0.2476]], "relaxed_in": "r²SCAN", "starting_structure": "a calculated one from the Materials Project"}, "ground_state": {"method": "r²SCAN", "program": "dft", "energy_above_hull_meV_per_atom": 44, "magnetic_order": "none"}, "notes_on_the_results": {"notes": ["The interpolation misses further points near the edges by about 12 meV, which is more than our check allows. So the figures are only a guide, and aren't counted as this crystal's values.", "The bands are r²SCAN's, corrected by a fit to HSE06's own levels at 80 k-points. Near the edges the fit misses a point that is left out of it by about 15 meV, on average.", "The bands have an overlap of 0.57 eV, against an overlap of 0.43 eV in r²SCAN with spin–orbit coupling. A narrow gap or an overlap can change much with the method, and these results with it. HSE06 was made self-consistent on a thin k-mesh, which can widen a narrow gap by about 0.05 eV.", "Within 0.3 eV of their bottom, the conduction bands have minima at a point near k = (0.46, 0.44, 0.07) (4 valleys) and at a point near k = (1.15, 0, −0.4) (2 valleys, 0.28 eV higher). Here k is in the reciprocal axes of the conventional cell. Valleys with a barrier of under 15 meV between them count as one.", "If the real crystal has a gap, even HSE06 may leave it too narrow or closed, since the structure was relaxed without one, which can move the bonds that set it.", "The undoped crystal's own electrons and holes change the coefficient by 10 μV/K or more up to 10²¹ per cm³ at 300 K, up to 10²¹ at 600 K and up to 10²¹ at 900 K, and the second set's often at heavier doping and lower temperature too. Those values, of which some even have their sign reversed, hang on the overlap, and on giving electrons and holes the same relaxation time.", "The undoped values hang on the overlap, and the coefficient above all on the assumption that electrons and holes have the same relaxation time. At 300, 600 and 900 K the two sets disagree even in its sign, so the bands alone don't settle it.", "The highest power factor is sought among the dopings of 10¹⁷ to 10²¹ per cm³ that give the coefficient the carriers' own sign, and leave the Fermi level within 0.5 eV of the overlap. At 900 K it is still rising at one of those limits. At 300 and 600 K there is no such doping. At 900 K its coefficient is under 100 μV/K in size, so the carriers' own conduction of heat would leave a poor thermoelectric.", "The remaining notes are on the crystal's structure and ground state.", "The crystal lies 44 meV per atom above another structure of this formula, one built by analogy with a form of Tb₂Mo₂C₃, in space group C2/m too but with its atoms arranged differently."]}, "run_times": {"this_property": ["r²SCAN+SOC single point with band energies, 8 runs (7 atoms, 600 k-points): from 11 s (bands at 51 k-points) to 94 s (bands at 121 k-points) on 16 vCPUs, summing to 5.0 min.", "Gaussian-process model of a hybrid's correction to the bands, 4 runs: 1 s each on 4 vCPUs (Intel Xeon), summing to 4 s.", "HSE06+SOC single point with band energies, 3 runs (7 atoms, 36 k-points, light settings): from 23 s (bands at 20 k-points) to 1.8 min (bands at 27 k-points) on 16 vCPUs, summing to 3.2 min.", "BoltzTraP2, band interpolation and Boltzmann transport (7 atoms, 6 bands, 650 irreducible k-points): 11 s on 4 vCPUs (Intel Xeon).", "BoltzTraP2, band interpolation and search for valleys (7 atoms, 6 bands, 650 irreducible k-points): 7 s on 4 vCPUs (Intel Xeon).", "Together these used 2.2 vCPU-hours."]}}